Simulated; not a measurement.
{"formula": "LiUO2(AsO4)·4H2O", "space_group": "P4/n", "property": "Bader charges", "method": {"name": "r²SCAN+rVV10, with Bader's analysis of the density", "program": "our DFT code", "known_error": "In our tests on over 100 crystals, our DFT code's and VASP's mean charges of an element differed by 0.01 e in the median, and by about 0.3 e at most, in perchlorates, where our DFT code's match a calculation with all the electrons."}, "notes": ["Sites are numbered by element in the order of the structure's list, and are given only where an element's atoms differ by 0.05 e or more.", "A Bader charge is not an oxidation state: in a salt it's usually smaller, and in an alloy it also counts how the atoms share the space.", "Our own script averages the atoms' charges, and gives any maximum of the density on a bond between two like atoms of a non-metal or metalloid to those atoms.", "The values leave out spin–orbit coupling.", "The remaining notes are on the crystal's structure and ground state.", "Where empty 5f levels set the gap, that in r²SCAN+rVV10 can be far narrower than a hybrid functional's, and we haven't tested it against measurement.", "With spin–orbit coupling a gap in r²SCAN+rVV10 is usually too narrow, so it needn't be nearer the real one than the gap without."], "values": {"mean_charges_e": {"Li": 0.91, "U": 3.08, "H": 0.63, "As": 2.86, "O": -1.19}, "charges_of_unlike_sites_e": {"O1": -0.93, "O2": -0.93, "O3": -1.28, "O4": -1.23}, "mean_basin_volumes_Å3": {"Li": 3.1, "U": 15.1, "H": 1.8, "As": 7.8, "O": 18.1}}, "structure": {"origin_choice": 2, "cell": {"a": 6.993, "c": 9.052}, "sites": [["Li", "2a", 0.25, 0.75, 0], ["U", "2c", 0.25, 0.25, 0.3889], ["H", "8g", 0.0807, 0.1087, 0.8918], ["H", "8g", 0.0717, 0.8376, 0.2229], ["As", "2b", 0.25, 0.75, 0.5], ["O", "2c", 0.25, 0.25, 0.1914], ["O", "2c", 0.25, 0.25, 0.5863], ["O", "8g", 0.0283, 0.8052, 0.1231], ["O", "8g", 0.0713, 0.6824, 0.6134]], "relaxed_in": "r²SCAN+rVV10", "starting_structure": "a measured one, of the deuterated compound, from the Crystallography Open Database"}, "ground_state": {"method": "r²SCAN+rVV10", "program": "our DFT code", "energy_above_hull_meV_per_atom": 0, "magnetic_order": "none"}, "run_times": {"this_property": ["Our DFT code, r²SCAN+rVV10 single point with Bader charges (42 atoms, 96 k-points): 23 s on 16 vCPUs (AMD EPYC)."]}}